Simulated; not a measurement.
{"material": "Pt2Si", "space_group": "I4/mmm (139)", "method": "Plane-wave PAW DFT in our DFT code, on a perfect, fully ordered crystal, which may really be disordered, or stable only at another pressure or temperature. The main method, r²SCAN, relaxed it at 0 K within its space group, and searched its primitive cell for a lower electronic or magnetic state. Its Fermi surface is in r²SCAN, PBEsol, LAK (the meta-GGA of Lebeda, Aschebrock and Kümmel), HSE06 and r²SCAN with spin–orbit coupling, all from that structure and any moments, with no further search. Spin–orbit coupling is left out unless it's named. The interpolated bands were cut into sheets at a row of energies, for a thermal mean at 295 K, and Chambers's formula was summed over the electrons' semiclassical orbits on them, without magnetic breakdown. Except in any section on phonons, the scattering isn't calculated. Every state is assumed to have either the same mean free path λ or the same relaxation time, whose size then cancels from the weak-field Hall coefficient.", "definitions": "The Hall tensor R is that of E = (R B) × J, and is negative for electrons. Its mean is a third of its trace. The Hall density is 1/|eR|, from that mean, and counts the carriers only for a single round pocket. ρλ is the resistivity times an equal path, and its mean is that of the mean conductivity. The Hall mobility is the size of the mean R over the mean resistivity, so in an anisotropic metal it mixes directions. It's left out where the anisotropy is extreme, or puts it above the mobility for every choice of axes. The ballistic conductance is per area of the named plane. x lies along a, y in the plane of a and b, and z at right angles to both.", "tests": "Our tests, as shares of a Hall tensor's largest component (or of 0.5e-10 m³/C, if that is more), for assumed scattering: in the main method, finer meshes and sheets moved about 4,000 metals' tensors at 0 K by a median 0.3%, about one in 100 by over 10%, and the worst by 56%. Our own sum over the triangles stands in for the orbits where the usual sheets failed, where ρλ differs over tenfold between directions, or where the tensors at 0 and 295 K lie very far apart. In PBEsol, VASP with BoltzTraP2 repeated 131 cells of up to 8 atoms within a median 2.5% for equal paths and 5% for equal times, though a tenth were over about 20% off, and the worst 73%. The finer settings moved the mean transverse magnetoresistance at 100 T nm by a median 0.3% of itself and up to 20%, where it's over 0.001%. HSE06's k-mesh is twice as coarse as the others', and neither it nor the phonons' meshes were tested.", "lab_check": "Our Hall coefficients missed their lab check, which was fixed beforehand for equal paths. In 15 nonmagnetic compounds at room temperature, two of them silicides and none an aluminide, the main method's differed from the measured ones by a median 59%, with one sign wrong, and 5 of 14 elements' signs were wrong too. For equal times the compounds' differed by 57%, with no sign wrong. With the phonons' own scattering they differed by 39%, with no sign wrong, in the 14 that gave a value. Most of the measurements are of films or were read off figures, and three doubtful ones were left out. Other studies of three of our worst misses, which we looked for only afterwards, differ from those used by up to tenfold and lie nearer to ours, so these figures may overstate our errors up to twofold.", "series": ["The Pt–Si system: Hall coefficients"], "doubts": ["Some of these results are doubtful; see the notes after them."], "with_the_phonons'_scattering": {"method": "The linearised Boltzmann equation was solved at 295 K, at each functional's own 0 K lattice and without spin–orbit coupling, with harmonic phonons and their couplings from density-functional perturbation theory. It leaves out thermal expansion, anharmonicity, defects and all other scattering. The mean free path is ρλ over the resistivity, averaged over three axes.", "by_method": {"r²SCAN": {"Hall_coefficient_1e-10_m3_C": {"field along a": -0.994, "field along c": 0.687, "mean": -0.434}, "resistivity_uohm_cm": {"along a": 4.6, "along c": 3.39, "mean": 4.11}, "mean_free_path_nm": 31.0, "Hall_mobility_cm2_V_s": 11.0, "cell_lengths_A": [3.944, 3.944, 5.959]}, "PBEsol": {"Hall_coefficient_1e-10_m3_C": {"field along a": -0.797, "field along c": 0.691, "mean": -0.301}, "resistivity_uohm_cm": {"along a": 4.64, "along c": 3.34, "mean": 4.1}, "mean_free_path_nm": 30.8, "Hall_mobility_cm2_V_s": 7.3, "cell_lengths_A": [3.93, 3.93, 5.941]}, "RPBE": {"Hall_coefficient_1e-10_m3_C": {"field along a": -1.12, "field along c": 0.786, "mean": -0.483}, "resistivity_uohm_cm": {"along a": 5.23, "along c": 3.76, "mean": 4.63}, "mean_free_path_nm": 27.9, "Hall_mobility_cm2_V_s": 10.0, "cell_lengths_A": [3.99, 3.99, 6.052]}}, "the_resistivity's_lab_check": "This method missed its lab check. At room temperature the main method differed from the measured phonon-limited resistivities of 10 compounds by a factor of 1.6 on average (7 too low). Studies of one compound can differ by 70%. It differed from 16 less certain values, most of which include defects' resistance, by a factor of 1.9 on average (15 too low)."}, "Hall_coefficient_at_295_K_for_assumed_scattering_1e-10_m3_C": {"r²SCAN": {"equal_mean_free_paths": {"field along a": -0.301, "field along c": 0.799, "mean": 0.066}, "equal_relaxation_times": {"field along a": -0.699, "field along c": 0.594, "mean": -0.268}}, "PBEsol": {"equal_mean_free_paths": {"field along a": -0.295, "field along c": 0.767, "mean": 0.059}, "equal_relaxation_times": {"field along a": -0.637, "field along c": 0.599, "mean": -0.225}}, "LAK": {"equal_mean_free_paths": {"field along a": -0.305, "field along c": 0.834, "mean": 0.075}, "equal_relaxation_times": {"field along a": -0.753, "field along c": 0.572, "mean": -0.311}}, "HSE06": {"equal_mean_free_paths": {"field along a": -0.306, "field along c": 0.871, "mean": 0.086}, "equal_relaxation_times": {"field along a": -0.692, "field along c": 0.705, "mean": -0.227}}, "r²SCAN with spin–orbit coupling": {"equal_mean_free_paths": {"field along a": -0.46, "field along c": 1.55, "mean": 0.211}, "equal_relaxation_times": {"field along a": -0.287, "field along c": 1.11, "mean": 0.181}}}, "its_mean_for_equal_paths": {"sign": "All 5 methods with a value have it positive, though they share that assumption.", "range_across_methods_1e-10_m3_C": 0.152, "as_percent_of_their_mean_size": 150.0, "equal_times_give_the_opposite_sign_in": ["r²SCAN", "PBEsol", "LAK", "HSE06"]}, "by_band_in_r²SCAN_for_equal_paths": {"about": "The bands near the Fermi level, upwards in energy, but for those with next to no part. Two that a screw axis sticks together on a face of the zone count as one.", "bands": [{"percent_of_the_conductivity": 45.6, "part_of_the_mean_Hall_coefficient_1e-10_m3_C": 1.51}, {"percent_of_the_conductivity": 51.6, "part_of_the_mean_Hall_coefficient_1e-10_m3_C": -0.888}, {"percent_of_the_conductivity": 2.8, "part_of_the_mean_Hall_coefficient_1e-10_m3_C": -0.56}]}, "magnetoresistance": {"about": "The rise of the resistivity in a field, in % and to no finer than 0.001, for equal paths. It depends only on the field times the path. A mean is over fields and currents along x, y and z. These values have no lab check.", "transverse_mean": {"r²SCAN": {"100 T nm": 0.81, "1000 T nm": 22.0}, "PBEsol": {"100 T nm": 0.83, "1000 T nm": 22.0}, "LAK": {"100 T nm": 0.79, "1000 T nm": 22.0}, "HSE06": {"100 T nm": 0.78, "1000 T nm": 21.0}, "r²SCAN with spin–orbit coupling": {"100 T nm": 0.61, "1000 T nm": 20.0}}, "longitudinal_mean": {"r²SCAN": {"100 T nm": 0.28, "1000 T nm": 10.0}, "PBEsol": {"100 T nm": 0.28, "1000 T nm": 10.0}, "LAK": {"100 T nm": 0.28, "1000 T nm": 10.0}, "HSE06": {"100 T nm": 0.25, "1000 T nm": 9.6}, "r²SCAN with spin–orbit coupling": {"100 T nm": 0.23, "1000 T nm": 9.7}}, "in_r²SCAN_at_100_T_nm": {"field along x": {"current along x": 0.39, "current along y": 0.59, "current along z": 1.1}, "field along y": {"current along x": 0.59, "current along y": 0.39, "current along z": 1.1}, "field along z": {"current along x": 0.76, "current along y": 0.76, "current along z": 0.059}}}, "Fermi_surface": {"r²SCAN": {"rho_lambda_1e-16_ohm_m2": {"along a": 17.1, "along c": 6.25, "mean": 10.8}, "mean_speed_1e5_m_s": 12.2, "ballistic_conductance_1e15_S_m2": {"(001)": 0.985, "(100)": 0.499, "(110)": 0.543, "(101)": 0.697, "(111)": 0.628}}, "PBEsol": {"rho_lambda_1e-16_ohm_m2": {"along a": 17.3, "along c": 6.2, "mean": 10.8}, "mean_speed_1e5_m_s": 11.5, "ballistic_conductance_1e15_S_m2": {"(001)": 0.99, "(100)": 0.498, "(110)": 0.542, "(101)": 0.699, "(111)": 0.627}}, "LAK": {"rho_lambda_1e-16_ohm_m2": {"along a": 17.1, "along c": 6.31, "mean": 10.9}, "mean_speed_1e5_m_s": 12.3, "ballistic_conductance_1e15_S_m2": {"(001)": 0.976, "(100)": 0.498, "(110)": 0.541, "(101)": 0.694, "(111)": 0.625}}, "HSE06": {"rho_lambda_1e-16_ohm_m2": {"along a": 18.0, "along c": 6.18, "mean": 11.0}, "mean_speed_1e5_m_s": 13.6, "ballistic_conductance_1e15_S_m2": {"(001)": 0.99, "(100)": 0.48, "(110)": 0.528, "(101)": 0.688, "(111)": 0.618}}, "r²SCAN with spin–orbit coupling": {"rho_lambda_1e-16_ohm_m2": {"along a": 17.8, "along c": 6.74, "mean": 11.5}, "mean_speed_1e5_m_s": 11.0, "ballistic_conductance_1e15_S_m2": {"(001)": 0.916, "(100)": 0.477, "(110)": 0.514, "(101)": 0.659, "(111)": 0.595}}}, "at_0_K": {"Hall_coefficient_1e-10_m3_C": {"r²SCAN": {"equal_mean_free_paths": {"field along a": -0.301, "field along c": 0.803, "mean": 0.067}, "equal_relaxation_times": {"field along a": -0.719, "field along c": 0.593, "mean": -0.282}}}, "largest_change_of_a_component_with_finer_meshes_and_sheets_in_r²SCAN": {"equal_mean_free_paths": {"1e-10_m3_C": 0.001, "percent_of_the_largest_component": 0.1}, "equal_relaxation_times": {"1e-10_m3_C": 0.001, "percent_of_the_largest_component": 0.1}}}, "copper_calculated_likewise": {"Hall_coefficient_at_295_K_1e-10_m3_C": {"with_the_phonons'_scattering": {"r²SCAN": -0.399, "PBEsol": -0.389, "RPBE": -0.477}, "equal_mean_free_paths": {"r²SCAN": -0.357, "PBEsol": -0.358, "LAK": -0.35, "HSE06": -0.375}, "equal_relaxation_times": {"r²SCAN": -0.452, "PBEsol": -0.453, "LAK": -0.444, "HSE06": -0.472}}, "transverse_magnetoresistance_at_100_T_nm_percent": {"r²SCAN": 0.027, "PBEsol": 0.027, "LAK": 0.027, "HSE06": 0.028}}, "structure_in_r²SCAN": {"conventional_cell": {"lengths_A": [3.9438, 3.9438, 5.9592], "angles_deg": [90.0, 90.0, 90.0]}, "primitive_vectors_A": [[-1.9719, 1.9719, 2.9796], [1.9719, -1.9719, 2.9796], [1.9719, 1.9719, -2.9796]], "fractional_sites": [["Si", 0.0, 0.0, 0.0], ["Pt", 0.75, 0.25, 0.5], ["Pt", 0.25, 0.75, 0.5]]}, "notes_on_the_results": {"doubts": ["The mean Hall coefficient's sign depends on the scattering: r²SCAN's for equal paths is the opposite of that for equal times and the phonons' own scattering in r²SCAN, PBEsol and RPBE, and so may be wrong.", "In r²SCAN its bands' parts of the mean Hall coefficient for equal paths nearly cancel, so unequal scattering could change even its sign.", "In r²SCAN its ρλ differs 2.7-fold between directions, so a polycrystal's Hall coefficient can lie far from this mean."]}, "run_times": ["r²SCAN relaxation of the crystal, with a search for lower electronic states, in our DFT code (3 atoms): 225 s on 16 vCPUs (AMD EPYC).", "r²SCAN Fermi sheets at 295 K, with their orbits in a magnetic field, in our DFT code (3 atoms): 204 s on 16 vCPUs (AMD EPYC).", "r²SCAN Fermi sheets at 0 K, with their orbits in a magnetic field, in our DFT code, 2 runs (3 atoms): 43 to 56 s each on 16 vCPUs (AMD EPYC, Intel Xeon).", "PBEsol Fermi sheets at 295 K, with their orbits in a magnetic field, in our DFT code (3 atoms): 77 s on 16 vCPUs (AMD EPYC).", "LAK Fermi sheets at 295 K, with their orbits in a magnetic field, in our DFT code (3 atoms): 185 s on 16 vCPUs (Intel Xeon).", "HSE06 Fermi sheets at 295 K, with their orbits in a magnetic field, in our DFT code (3 atoms): 88 s on 16 vCPUs (AMD EPYC).", "r²SCAN with spin–orbit coupling Fermi sheets at 295 K, with their orbits in a magnetic field, in our DFT code (3 atoms): 84 s on 16 vCPUs (AMD EPYC).", "r²SCAN phonons and their Hall coefficient, in our DFT code (3 atoms): 2,521 s on 32 vCPUs (Intel Xeon).", "PBEsol relaxation of the crystal, with a search for lower electronic states, in our DFT code (3 atoms): 71 s on 32 vCPUs (AMD EPYC).", "PBEsol phonons and their Hall coefficient, in our DFT code (3 atoms): 1,599 s on 32 vCPUs (AMD EPYC 9755).", "RPBE relaxation of the crystal, with a search for lower electronic states, in our DFT code (3 atoms): 97 s on 32 vCPUs (AMD EPYC).", "RPBE phonons and their Hall coefficient, in our DFT code (3 atoms): 901 s on 32 vCPUs (Intel Xeon)."]}